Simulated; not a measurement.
{"formula": "Mn3OF5", "space_group": "C2/m", "property": "dielectric response", "method": {"name": "r²SCAN+U (U = 1.7 eV on Mn) finite displacements for the vibrations and the Born charges, by forces and Berry phases, and HSE06 perturbation theory for the electronic permittivity, at 0 K, in its magnetic order", "program": "dft", "known_error": "In our tests of this method on magnetic insulators in which HSE06 gave a value, most of them with a U, the electronic permittivity was typically 5% from the measured one (12 crystals, whose mean errors reached 10%), and the static one typically 7% (15, many measured at room temperature, whose mean errors reached 21%)."}, "notes": ["Perturbation theory here doesn't take r²SCAN with spin, so the electronic permittivity is HSE06's, on the same structure.", "The indices and the reflectance, at normal incidence, hold well below the gap and above the vibrations, and the polarisability is by Clausius and Mossotti's relation. A single permittivity is a mean over directions, and the single index and the reflectance follow from the mean electronic permittivity. The principal indices are listed lowest first, and the birefringence is their spread.", "Tensors have x along a and y in the plane of a and b, and a Born tensor is that of the atom at its site's listed position, with a row for each direction of the field. An element's sites are numbered in the structure's order.", "The listed frequencies are harmonic, at Γ and transverse, with each degenerate set given once. Stability away from Γ wasn't calculated.", "The remaining notes are on the crystal's structure and ground state.", "In our tests on five chlorides and bromides, the gap in r²SCAN with a U was up to 1.5 eV too narrow. We have tested no fluoride, whose gap may be several eV too narrow.", "r²SCAN+U can choose the wrong magnetic order, or give one to a crystal that really has none."], "caution": "Some of these results are doubtful; see the notes after them.", "structure": {"cell": {"a": 9.264, "b": 7.018, "c": 7.426, "beta": 111.41}, "sites": [["Mn", "2a", 0, 0, 0], ["Mn", "2c", 0, 0, 0.5], ["Mn", "4i", 0.3406, 0, 0.8225], ["Mn", "4i", 0.3518, 0, 0.3452], ["O", "4i", 0.4358, 0, 0.6188], ["F", "4g", 0, 0.2958, 0], ["F", "4i", 0.1273, 0, 0.3107], ["F", "4i", 0.2508, 0, 0.0551], ["F", "8j", 0.162, 0.1923, 0.6813]], "relaxed_in": "r²SCAN+U (U = 1.7 eV on Mn)", "starting_structure": "a calculated one from the Materials Project"}, "values": {"static_permittivity": 8.47, "electronic_permittivity": 2.97, "ionic_permittivity": 5.5, "refractive_index": 1.72, "principal_refractive_indices": [1.563, 1.752, 1.845], "birefringence": 0.283, "reflectance_below_the_gap": 0.071, "electronic_polarisability_Å3_per_formula_unit": 10.6, "static_permittivity_tensor": [[9.19, 0, -0.57], [0, 7.1, 0], [-0.57, 0, 9.11]], "electronic_permittivity_tensor": [[3.23, 0, -0.17], [0, 2.44, 0], [-0.17, 0, 3.24]], "born_charges_e": [{"site": "Mn1", "mean": 2.64, "tensor": [[2.64, 0, 0.53], [0, 2.58, 0], [0.49, 0, 2.69]]}, {"site": "Mn2", "mean": 2.32, "tensor": [[2.87, 0, 0.31], [0, 2.23, 0], [-0.03, 0, 1.86]]}, {"site": "Mn3", "mean": 2.45, "tensor": [[2.36, 0, 0.02], [0, 2.16, 0], [0.23, 0, 2.83]]}, {"site": "Mn4", "mean": 2.5, "tensor": [[2.38, 0, 0.76], [0, 2.6, 0], [0.89, 0, 2.52]]}, {"site": "O", "mean": -0.88, "tensor": [[-0.88, 0, -0.33], [0, -0.89, 0], [-0.32, 0, -0.87]]}, {"site": "F1", "mean": -1.28, "tensor": [[-0.63, 0, 0.22], [0, -1.64, 0], [-0.48, 0, -1.57]]}, {"site": "F2", "mean": -1.31, "tensor": [[-2.04, 0, -0.17], [0, -0.66, 0], [-0.39, 0, -1.21]]}, {"site": "F3", "mean": -1.48, "tensor": [[-1.43, 0, 0], [0, -0.65, 0], [0.01, 0, -2.36]]}, {"site": "F4", "mean": -1.24, "tensor": [[-1.26, 0.46, -0.46], [0.08, -1.66, 0.04], [-0.09, -0.01, -0.8]]}], "infrared_active_frequencies_cm-1": [70, 94, 124, 135, 139, 156, 159, 175, 189, 198, 225, 252, 258, 271, 277, 281, 293, 324, 330, 338, 353, 378, 379, 399, 425, 556, 582], "permittivity_that_each_adds": [0.02, 0.35, 0.0, 0.04, 0.02, 0.01, 1.14, 0.0, 0.12, 0.38, 0.03, 0.19, 0.07, 0.41, 0.5, 0.12, 0.85, 0.08, 0.04, 0.22, 0.01, 0.29, 0.35, 0.02, 0.08, 0.05, 0.08], "other_optical_frequencies_cm-1": [59, 105, 130, 132, 157, 162, 199, 212, 220, 242, 249, 249, 256, 264, 307, 324, 334, 339, 385, 408, 444, 461, 477, 625], "highest_polar_longitudinal_frequency_cm-1": 627}, "ground_state": {"method": "r²SCAN+U", "program": "dft", "energy_above_hull_meV_per_atom": 21, "magnetic_order": "antiferromagnetic"}, "notes_on_the_results": {"notes": ["Of the 5.50 that the ions add to the mean permittivity, 1.14 comes from the vibration at 159 cm⁻¹ (kinetic energy 70% F and 28% Mn), 0.85 from that at 293 cm⁻¹ (54% F and 44% Mn) and 0.50 from that at 277 cm⁻¹ (54% Mn, 34% O and 13% F). The lowest vibration that adds 0.1 or more is at 94 cm⁻¹ (72% Mn and 25% F), and adds 0.35. The polar vibrations' mean frequency, weighted by what each adds and taken over inverse squares, is 199 cm⁻¹.", "The lowest optical vibration's kinetic energy is 86% F and 12% O, and the highest one's 94% O.", "Where the gap without exact exchange is narrow or closed, as it is here, HSE06's electronic permittivity can be far off.", "The structure's symmetry forbids piezoelectricity.", "For comparison, the crystal was relaxed again and calculated wholly in PBEsol, with a U of 3.9 eV on Mn. Its volume there is 1.0% larger. Its gap on the k-mesh is then 1.38 eV. That gives a mean electronic permittivity of 3.47 and a static one of 9.21, with the lowest vibration at 59 cm⁻¹. That relaxation, and any run in PBEsol with phonons or Berry phases, count in this record's times, but not in its values."]}, "run_times": {"this_property": ["r²SCAN+U finite-difference Γ-point phonons with their ground state (36 atoms, 60 k-points, spin-polarised): 39 min on 16 vCPUs (AMD EPYC).", "r²SCAN+U single point with Berry-phase polarisation, 34 runs (36 atoms, 120 k-points, spin-polarised): 51 s to 2.7 min each on 16 vCPUs (AMD EPYC), summing to 66 min.", "HSE06 single point (36 atoms, 3×3×3 k-mesh, spin-polarised): 18 min on 16 vCPUs (AMD EPYC).", "HSE06 DFPT permittivity and Born charges with their ground state (36 atoms, 3×3×3 k-mesh, further k-points of its own for the field's response, spin-polarised): 13 min on 32 vCPUs (AMD EPYC).", "PBEsol+U single point, 2 runs (36 atoms, 24 k-points, spin-polarised): 14 to 37 s each on 4 vCPUs (AMD EPYC).", "PBEsol+U single point (36 atoms, 100 k-points, spin-polarised): 26 s on 16 vCPUs (AMD EPYC).", "PBEsol+U search for the lowest filling of the orbitals (36 atoms, 6 k-points, spin-polarised, light settings): 17 s on 4 vCPUs (AMD EPYC).", "PBEsol+U relaxation (36 atoms, 24 k-points, spin-polarised, 5 steps): 18 s on 16 vCPUs (AMD EPYC).", "PBEsol+U single point with band energies, 3 runs (36 atoms, 100 k-points, spin-polarised): from 38 s (bands at 20 k-points) to 49 s (bands at 53 k-points) on 16 vCPUs (AMD EPYC), summing to 2.3 min.", "PBEsol+U DFPT Γ-point phonons, permittivity and Born charges with their ground state (36 atoms, 60 k-points, further k-points of its own for the field's response, spin-polarised): 21 min on 16 vCPUs (AMD EPYC).", "Together these used 46 vCPU-hours."]}}